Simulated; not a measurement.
{"formula": "Sr2CeTi2O7", "space_group": "I4/mmm", "property": "electric field gradients and quadrupole couplings", "method": {"name": "r²SCAN+U (U = 1 eV on Ce and 1.4 eV on Ti)", "program": "dft", "known_error": "In our tests on 74 crystals, none a known magnet or with a U, 83 quadrupole couplings lay typically 10% from the measured ones, but small ones can be far off, and in four salts with nearly degenerate d orbitals Fe's Mössbauer splittings were mostly 1.6 to 3 times too large."}, "notes": ["The gradients are for atoms at rest. Vzz is the tensor's principal value of largest size. A coupling is the size of eQVzz/h, for the isotope's tabulated quadrupole moment Q (Stone, IAEA, INDC(NDS)-0833, 2021). A site's number counts its element's sites in the structure's order.", "Spin–orbit coupling is left out, which can move the gradients at and beside Ce. In our tests it moved some heavy elements' by next to nothing, and Bi's in Bi₂Se₃ by over half.", "The remaining notes are on the crystal's structure and ground state.", "r²SCAN+U can choose the wrong magnetic order, or give one to a crystal that really has none."], "caution": "Some of these results are doubtful; see the notes after them.", "structure": {"cell": {"a": 3.937, "c": 20.211}, "sites": [["Sr", "4e", 0, 0, 0.1835], ["Ce", "2a", 0, 0, 0], ["Ti", "4e", 0, 0, 0.4016], ["O", "2b", 0, 0, 0.5], ["O", "4e", 0, 0, 0.3053], ["O", "8g", 0, 0.5, 0.0916]], "relaxed_in": "r²SCAN+U (U = 1 eV on Ce and 1.4 eV on Ti)", "starting_structure": "a calculated one, made by putting other elements into a structure from the Materials Project or the Crystallography Open Database and relaxing it with the learned potential PET-OMat"}, "values": {"sites": {"Sr": {"Vzz_1e21_V_per_m2": -5.15, "asymmetry": 0.05, "isotope": "87Sr", "quadrupole_coupling_size_MHz": 38.0, "highest_NQR_line_MHz": 6.33}, "Ce": {"Vzz_1e21_V_per_m2": null}, "Ti": {"Vzz_1e21_V_per_m2": 2.66, "asymmetry": 0.41, "Vzz_axis": "towards a neighbouring O", "isotope": "49Ti", "quadrupole_coupling_size_MHz": 15.9, "highest_NQR_line_MHz": 3.34}, "O1": {"Vzz_1e21_V_per_m2": -0.4, "asymmetry": 0.11, "isotope": "17O", "quadrupole_coupling_size_MHz": 0.249, "highest_NQR_line_MHz": 0.074}, "O2": {"Vzz_1e21_V_per_m2": -1.58, "asymmetry": 0.16, "isotope": "17O", "quadrupole_coupling_size_MHz": 0.979, "highest_NQR_line_MHz": 0.292}, "O3": {"Vzz_1e21_V_per_m2": 0.7, "asymmetry": 0.08, "isotope": "17O", "quadrupole_coupling_size_MHz": 0.436, "highest_NQR_line_MHz": 0.13}}}, "ground_state": {"method": "r²SCAN+U", "program": "dft", "energy_above_hull_meV_per_atom": 27, "magnetic_order": "antiferromagnetic"}, "notes_on_the_results": {"notes": ["In 10²¹ V/m², Vzz comes out as −1.63 (asymmetry 0.40) at Ce. That isn't given as a value, since the f shell may be partly filled, and this calculation can't be relied on for which of its orbitals are filled.", "At Sr, O1, O2 and O3, a coarser mesh of k-points may change the gradient by up to a quarter, or by 0.04 × 10²¹ V/m² where it is small.", "The gradients are those of the magnetic state, whose order, uneven filling of the orbitals or slight distortion can give a site a gradient or an asymmetry that the structure's symmetry forbids. Where it makes a site's atoms differ, the largest is given. Vzz runs from +0.19 to +0.70 at O3. An NQR line leaves out the hyperfine field of that order, which would split it.", "The remaining notes are on the crystal's structure and ground state.", "In its magnetic order, a distortion strains the crystal by up to 0.4%, which is averaged out in the structure that is given.", "The electrons with a U may settle in several states, and this is the lowest that a search found in this cell.", "The ground state's Fermi level lies about 0.9 eV above a gap of about 0.8 eV, with 2 electrons between them for every 24 atoms.", "The crystal comes out as a metal with its U, which suits insulators: a U favours moments, and an order of charges or orbitals that would open a gap can be missed."]}, "run_times": {"this_property": ["r²SCAN+U single point with electric field gradients, 2 runs (24 atoms, spin-polarised): 76 s (360 k-points) and 3.3 min (756 k-points) on 16 vCPUs (Intel Xeon)."]}}